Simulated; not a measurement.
{"formula": "CaCuSn", "space_group": "Imm2", "property": "Mössbauer parameters", "of": {"nucleus": "119Sn"}, "method": {"name": "r²SCAN", "program": "dft", "known_error": "In our tests its isomer shifts missed 27 measured ones by 0.12 mm/s on average, and its splittings were typically a quarter off, and too large for tin(II)."}, "notes": ["The parameters are for atoms at rest. Velocities are for the γ ray of 23.87 keV. The splitting has the sign of eQVzz, for the excited level's tabulated quadrupole moment Q of −132 mb (Stone, IAEA, INDC(NDS)-0833, 2021). A site's number counts its element's sites in the structure's order.", "The isomer shift is against CaSnO₃ or SnO₂, from the density at the nucleus by a straight line that is fitted to the measured shifts of 27 sites. How well it ranks similar crystals hasn't been tested.", "Spin–orbit coupling is left out, which can move the gradients at and beside Sn. In our tests it moved some heavy elements' by next to nothing, and Bi's in Bi₂Se₃ by over half."], "structure": {"cell": {"a": 4.574, "b": 22.106, "c": 7.88}, "sites": [["Ca", "2a", 0, 0, 0], ["Ca", "2b", 0, 0.5, 0.0847], ["Ca", "4d", 0, 0.165, 0.083], ["Ca", "4d", 0, 0.3306, 0.0032], ["Cu", "4d", 0, 0.0725, 0.3789], ["Cu", "4d", 0, 0.2301, 0.71], ["Cu", "4d", 0, 0.3958, 0.3775], ["Sn", "4d", 0, 0.0998, 0.7064], ["Sn", "4d", 0, 0.2667, 0.381], ["Sn", "4d", 0, 0.4323, 0.7079]], "relaxed_in": "r²SCAN", "starting_structure": "a calculated one from the Materials Project"}, "values": {"sites": {"Sn1": {"isomer_shift_mm_per_s": 1.82, "quadrupole_splitting_mm_per_s": -1.15, "Vzz_1e21_V_per_m2": 13.8, "asymmetry": 0.26, "Vzz_axis": "towards a neighbouring Cu"}, "Sn2": {"isomer_shift_mm_per_s": 1.83, "quadrupole_splitting_mm_per_s": -1.0, "Vzz_1e21_V_per_m2": 12.1, "asymmetry": 0.1, "Vzz_axis": "at 77° to its shortest bond (to Cu)"}, "Sn3": {"isomer_shift_mm_per_s": 1.83, "quadrupole_splitting_mm_per_s": -1.41, "Vzz_1e21_V_per_m2": 16.9, "asymmetry": 0.13, "Vzz_axis": "at 90° to its shortest bond (to Cu)"}}, "mean_isomer_shift_mm_per_s": 1.83}, "ground_state": {"method": "r²SCAN", "program": "dft", "energy_above_hull_meV_per_atom": 4, "magnetic_order": "none"}, "notes_on_the_results": {"notes": ["By Löwdin's projections, Sn1's valence shell holds 1.47 s and 3.45 p electrons, of which the p orbital along the axis of Vzz holds 1.06 electrons, and the two across it 1.19 each on average; Sn2's valence shell holds 1.47 s and 3.46 p electrons, of which the p orbital along the axis of Vzz holds 1.07 electrons, and the two across it 1.20 each on average; Sn3's valence shell holds 1.43 s and 3.36 p electrons, of which the p orbital along the axis of Vzz holds 0.93 electrons, and the two across it 1.21 each on average. These counts move charge from anions to cations, so they compare only between sites with like neighbours, and to about 0.03 electron. In our tests such counts followed large changes of a gradient, but not always those of about 10%. In a few test crystals an s electron was worth about +3.6 mm/s of shift, and a p electron −0.4."]}, "run_times": {"this_property": ["r²SCAN single point with electric field gradients, 2 runs (18 atoms): 36 s (240 k-points) and 58 s (480 k-points) on 16 vCPUs (AMD EPYC).", "r²SCAN single point (18 atoms, 240 k-points): 43 s on 16 vCPUs (AMD EPYC).", "Together these used 37 vCPU-minutes."]}}